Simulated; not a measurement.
{"formula": "Sr2CoSbO6", "space_group": "P2_1/c", "property": "Bader charges", "method": {"name": "r²SCAN+U (U = 2.3 eV on Co), with Bader's analysis of the density", "program": "our DFT code", "known_error": "In our tests on over 100 crystals, our DFT code's and VASP's mean charges of an element differed by 0.01 e in the median, and by about 0.3 e at most, in perchlorates, where our DFT code's match a calculation with all the electrons."}, "notes": ["Sites are numbered by element in the order of the structure's list, and are given only where an element's atoms differ by 0.05 e or more.", "A Bader charge is not an oxidation state: in a salt it's usually smaller, and in an alloy it also counts how the atoms share the space.", "Our own script averages the atoms' charges, and gives any maximum of the density on a bond between two like atoms of a non-metal or metalloid to those atoms.", "The values leave out spin–orbit coupling.", "The remaining notes are on the crystal's structure and ground state.", "In our tests on oxides, the gap in r²SCAN with a U missed measured ones by 0.5 eV on average, and was about as often too wide as too narrow.", "r²SCAN+U can choose the wrong magnetic order, or give one to a crystal that really has none."], "values": {"mean_charges_e": {"Sr": 1.63, "Co": 1.79, "Sb": 3.04, "O": -1.35}, "charges_of_unlike_sites_e": {"O1": -1.32, "O2": -1.37, "O3": -1.37}, "mean_basin_volumes_Å3": {"Sr": 15.6, "Co": 7.5, "Sb": 8.6, "O": 12.7}}, "structure": {"cell": {"a": 5.679, "b": 5.649, "c": 9.551, "beta": 126.07}, "sites": [["Sr", "4e", 0.2517, 0.0101, 0.7502], ["Co", "2a", 0, 0, 0], ["Sb", "2d", 0.5, 0, 0.5], ["O", "4e", 0.1949, 0.0033, 0.2434], ["O", "4e", 0.2681, 0.7303, 0.0261], ["O", "4e", 0.2971, 0.2404, 0.026]], "relaxed_in": "r²SCAN+U (U = 2.3 eV on Co)", "starting_structure": "a calculated one from the Alexandria database"}, "ground_state": {"method": "r²SCAN+U", "program": "our DFT code", "energy_above_hull_meV_per_atom": 5, "magnetic_order": "antiferromagnetic", "kind_of_order_is_decided_in_this_method": false}, "run_times": {"this_property": ["Our DFT code, r²SCAN+U single point with Bader charges (20 atoms, 150 k-points, spin-polarised): 98 s on 16 vCPUs (Intel Xeon)."]}}